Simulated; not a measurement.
{"formula": "C16H10Br2O3", "space_group": "P-1", "property": "relaxed structure and formation energy", "method": {"name": "r²SCAN+rVV10", "program": "dft", "known_error": "On molecular and organic crystals with hydrogen in our tests, none with a Hubbard U, it put 14 formation energies 0.1 eV per atom below their measured enthalpies, and made volumes 5% too small, on average. Its competing phases and elements may have used any of our builds. Put on one zero, their energies agreed within 0.13 meV per atom in nine of ten, but about one magnetic run in fifty ended in another state."}, "notes": ["The hull is built from a list of measured and predicted phases of these elements, in the same method. Most of those were relaxed by a learned potential and then loosely by DFT, which in a few left the potential's cell as it was.", "The formation energy leaves out zero-point energy, which matters with so much hydrogen.", "The cohesive energy is relative to free atoms, and not to free molecules.", "An organic compound can lie far above the hull and still keep, since its bonds change only over high barriers.", "The groups are judged by their atoms' distances, and leave out bonds to metals.", "A label such as C1 counts that element's sites, in the structure's order.", "The formation energy is relative to graphite, H₂ molecules, O₂ molecules and solid Br₂.", "Our list of phases has no other structure of this formula, so none was compared.", "In a crystal of molecules, the gap in r²SCAN+rVV10 was typically 35 to 45% narrower than by G₀W₀ in our tests."], "values": {"formation_energy_eV_per_atom": -0.112, "energy_above_hull_meV_per_atom": 283, "cohesive_energy_eV_per_atom": 5.22, "band_gap_eV": 2.7, "gap_is_direct": false, "least_direct_gap_eV": 2.73, "density_g_per_cm3": 1.87, "volume_Å3_per_atom": 11.78, "magnetic_order": "none", "covalent_groups_of_non_metals_per_formula_unit": {"C16H10Br2O3": 1}, "dimensions_of_bonding": 0, "is_polar": false, "nearest_neighbours_Å": {"C–H": 1.08, "C–O": 1.21, "C–C": 1.35, "C–Br": 1.89}, "neighbours": {"C1, C2, C3, C5, C6, C9, C11, C12 and C16": "1 H at 1.08 to 1.09 Å and 2 C at 1.35 to 1.44 Å (C–C–C 119 to 126°)", "C4": "1 H at 1.11 Å, 1 O at 1.22 Å and 1 C at 1.47 Å (O–C–C 124°)", "C7 and C8": "3 C at 1.40 to 1.47 Å", "C10 and C13": "2 C at 1.38 to 1.40 Å (121° apart) and 1 Br at 1.89 Å", "C14": "1 O at 1.37 Å and 2 C at 1.40 Å", "C15": "2 O at 1.21 and 1.39 Å and 1 C at 1.44 Å", "H1, H2, H3, H4, H5, H6, H7, H8, H9 and H10": "1 C at 1.08 to 1.11 Å", "O1 and O2": "1 C at 1.21 to 1.22 Å", "O3": "2 C at 1.37 and 1.39 Å (115° apart)", "Br1 and Br2": "1 C at 1.89 Å"}, "lowest_mixture_of_other_formulas": [{"formula": "C", "share_of_atoms": 0.5}, {"formula": "(H3O)Br", "space_group": "R3m", "share_of_atoms": 0.242, "formation_energy_eV_per_atom": -0.827, "structure_is_from": "the Materials Project"}, {"formula": "(H3O)Br·2H2O", "space_group": "Cc", "share_of_atoms": 0.177, "formation_energy_eV_per_atom": -0.978, "structure_is_from": "the Materials Project"}, {"formula": "CH4", "space_group": "I-43m", "share_of_atoms": 0.081, "formation_energy_eV_per_atom": -0.258, "structure_is_from": "the Materials Project"}], "energy_above_that_mixture_meV_per_atom": 283}, "structure": {"cell": {"a": 8.013, "b": 8.916, "c": 11.33, "alpha": 76.31, "beta": 75.23, "gamma": 71.15}, "sites": [["C", "2i", 0.0473, 0.1793, 0.0189], ["C", "2i", 0.0235, 0.6396, 0.8369], ["C", "2i", 0.0877, 0.2248, 0.1152], ["C", "2i", 0.0749, 0.273, 0.6176], ["C", "2i", 0.1032, 0.7278, 0.0314], ["C", "2i", 0.1757, 0.0046, 0.5582], ["C", "2i", 0.1857, 0.1629, 0.5309], ["C", "2i", 0.1775, 0.5469, 0.8846], ["C", "2i", 0.2137, 0.5913, 0.9843], ["C", "2i", 0.2839, 0.8976, 0.4802], ["C", "2i", 0.3006, 0.215, 0.4253], ["C", "2i", 0.2938, 0.4124, 0.8259], ["C", "2i", 0.4051, 0.1073, 0.3473], ["C", "2i", 0.399, 0.9475, 0.3737], ["C", "2i", 0.4267, 0.8026, 0.2199], ["C", "2i", 0.4578, 0.3235, 0.8476], ["H", "2i", 0.0207, 0.7772, 0.3071], ["H", "2i", -0.0062, 0.6035, 0.7613], ["H", "2i", 0.0856, 0.9657, 0.6406], ["H", "2i", 0.134, 0.0724, 0.9822], ["H", "2i", 0.1348, 0.763, 0.1065], ["H", "2i", 0.2055, 0.1533, 0.153], ["H", "2i", 0.244, 0.3864, 0.7547], ["H", "2i", 0.3058, 0.3386, 0.4058], ["H", "2i", 0.3279, 0.5171, 0.0258], ["H", "2i", 0.518, 0.3442, 0.9155], ["O", "2i", 0.0859, 0.4077, 0.6105], ["O", "2i", 0.2715, 0.8722, 0.2127], ["O", "2i", 0.4907, 0.1588, 0.7018], ["Br", "2i", 0.2769, 0.6818, 0.5177], ["Br", "2i", 0.4388, 0.8245, 0.7968]], "relaxed_in": "r²SCAN+rVV10", "before_relaxation": {"source": "a measured one from the Crystallography Open Database", "space_group": "P-1", "cell": {"a": 8.085, "b": 9.015, "c": 11.899, "alpha": 77.43, "beta": 73.92, "gamma": 70.24}, "sites": [["C", "2i", 0.0338, 0.1871, 0.0099], ["C", "2i", 0.0463, 0.6447, 0.8464], ["C", "2i", 0.0667, 0.2245, 0.1043], ["C", "2i", 0.0729, 0.2807, 0.6205], ["C", "2i", 0.1098, 0.7198, 0.0361], ["C", "2i", 0.1796, 0.0109, 0.5601], ["C", "2i", 0.184, 0.1664, 0.5332], ["C", "2i", 0.1921, 0.5491, 0.889], ["C", "2i", 0.2229, 0.5842, 0.9847], ["C", "2i", 0.2853, 0.9037, 0.4828], ["C", "2i", 0.2892, 0.2157, 0.4296], ["C", "2i", 0.3101, 0.4107, 0.8232], ["C", "2i", 0.3931, 0.1088, 0.3529], ["C", "2i", 0.3929, 0.9517, 0.3796], ["C", "2i", 0.4246, 0.8097, 0.2269], ["C", "2i", 0.458, 0.3189, 0.8426], ["H", "2i", 0.0078, 0.7535, 0.3151], ["H", "2i", 0.023, 0.6199, 0.7816], ["H", "2i", 0.106, 0.9786, 0.6297], ["H", "2i", 0.1101, 0.097, 0.9763], ["H", "2i", 0.1327, 0.7457, 0.1006], ["H", "2i", 0.1658, 0.161, 0.1351], ["H", "2i", 0.2694, 0.3921, 0.7632], ["H", "2i", 0.2901, 0.3212, 0.4114], ["H", "2i", 0.3197, 0.5179, 0.0168], ["H", "2i", 0.4963, 0.3329, 0.9054], ["O", "2i", 0.0815, 0.4077, 0.6125], ["O", "2i", 0.2767, 0.8782, 0.2205], ["O", "2i", 0.4944, 0.1593, 0.6951], ["Br", "2i", 0.285, 0.6903, 0.5201], ["Br", "2i", 0.4584, 0.826, 0.7879]]}}, "measured": ["Measured at an unlisted temperature: a = 8.085 Å, b = 9.015 Å, c = 11.899 Å, α = 77.43°, β = 73.92° and γ = 70.24° (Acta Crystallographica E, 2012; COD 2236118). The relaxed volume is 6.0% smaller. In the measured cell, the relaxed fractional coordinates put every atom but H within 0.27 Å of its measured place, and every H within 0.46 Å. A measured place of H is often rough, above all where it was found with X-rays, which hardly see H and put it too near the atom that it is bonded to. One C atom's nearest O in the measured crystal lies at 1.15 Å, and in the relaxed one those two lie 1.21 Å apart. Either the calculation or the measurement may be at fault, since published coordinates are often much less sure than the cell."], "notes_on_the_results": {"notes": ["DFT reaches this structure both by itself and after a learned potential has taken the relaxation's first steps. No distortion of lower symmetry was looked for, except any that an order of spins or orbitals brings, so the crystal may be unstable against one.", "Its volume ends 6% smaller than in the measured structure from which it began. The calculation leaves out thermal and zero-point expansion.", "The strongest bonds, judged by their lengths, form separate C₁₆H₁₀O₃Br₂ groups, and the shortest contact between those is H–H at 2.24 Å. Between atoms other than H it is O–O at 3.04 Å.", "No moments survive from a start with parallel spins.", "The band gap is indirect, from the zone-boundary point k = (0.5, 0, 0) to the zone-boundary point k = (0, 0.5, 0). The least direct gap lies at a point near k = (0.3, −0.13, 0.05). Here k is in the reciprocal axes of the conventional cell."]}, "run_times": {"relaxation_and_ground_state": ["The learned potential PET-MAD, first guess at the structure, which DFT may not use (62 atoms): 40 s on 4 vCPUs (Intel Xeon).", "r²SCAN+rVV10 single point, 2 runs (62 atoms, 12 k-points, spin-polarised): 20 to 21 s each on 16 vCPUs (Intel Xeon).", "r²SCAN+rVV10 relaxation, 4 runs (62 atoms): from 15 s (18 k-points, 2 steps) to 34 s (60 k-points, 2 steps) on 16 vCPUs, summing to 99 s.", "r²SCAN+rVV10 single point with band energies, 2 runs (62 atoms, 18 k-points): 38 s (bands at 69 k-points) and 44 s (bands at 54 k-points) on 16 vCPUs (Intel Xeon).", "Together these used 62 vCPU-minutes."]}}